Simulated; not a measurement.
{"formula": "Sr2AuGa3", "space_group": "P-6m2", "property": "orbital make-up of the electronic states", "method": {"name": "r²SCAN, with Löwdin's projections of the states", "program": "our DFT code", "known_error": "In our tests on 61 crystals, our DFT code and VASP agreed within 0.05 eV on a centre and 1 point on a share nine times in ten, but another choice of orbitals often changes a share by 10 to 60% of itself, and typically moves a centre by 0.1 eV, or by 0.3 for an early metal's d and 0.7 for a metal's p."}, "notes": ["Our DFT code projects the states on free atoms' orbitals, made orthogonal by Löwdin's method, and our own script averages over energy, so counts and shares are approximate.", "A shell's centre is the mean energy of the middle 80% of its filled states, over all its element's atoms, and its marks are the means around their 10% and 90% points. Its count includes its share of the bonds, so a formally empty shell has one too.", "Energies are from the Fermi level, and states are counted down to −12 eV, or −17 for Ga 4s and Ga 4p. A shell may have gaps between its marks, so its centre is a mean and needn't be a level. Weight in a distant band can pull a mark far out, and the centre too.", "Densities of states are of both spins, and are converged to about 5%, except beside narrow peaks and in dips. Those at the Fermi level are averaged over about 0.1 eV, so beside a steep edge they take in its tail.", "The rest of the states lies in shells that aren't named, such as most elements' outer s, or in no orbital, as between the atoms. Most metals' empty p shells aren't projected on, so their neighbours' counts and shares take in part of that weight.", "The empty d shell of Sr is projected on for the shares, and not for the counts.", "The d shell of Sr is wide enough to take in part of the neighbours' states, so its weight at the Fermi level can be too high.", "These states are calculated without spin–orbit coupling, which would split Au 5d."], "caution": "The crystal's structure or ground state is in some doubt; see the notes after the results.", "structure": {"cell": {"a": 4.403, "c": 9.223}, "sites": [["Sr", "2g", 0, 0, 0.2438], ["Au", "1c", "1/3", "2/3", 0], ["Ga", "1d", "1/3", "2/3", 0.5], ["Ga", "1e", "2/3", "1/3", 0], ["Ga", "1f", "2/3", "1/3", 0.5]], "relaxed_in": "r²SCAN", "starting_structure": "a calculated one, made by putting other elements into a structure from the Materials Project or the Crystallography Open Database and relaxing it with the learned potential PET-OMat"}, "values": {"filled_shells": {"Au 5d": {"electrons_per_atom": 9.7, "centre_eV": -4.92, "lower_mark_eV": -5.7, "upper_mark_eV": -4.2}, "Ga 4s": {"electrons_per_atom": 1.3, "centre_eV": -6.35, "lower_mark_eV": -8.4, "upper_mark_eV": -2.4}, "Ga 4p": {"electrons_per_atom": 2.6, "centre_eV": -2.15, "lower_mark_eV": -6.0, "upper_mark_eV": -0.3}}, "states_at_the_fermi_level_per_eV_per_atom": 0.63, "mean_states_per_eV_per_atom_in_ranges_from_the_fermi_level": {"−1.5 to 0 eV": 0.54, "−0.3 to 0 eV": 0.62, "0 to 0.3 eV": 0.51, "0 to 1.5 eV": 0.44}, "shares_at_the_fermi_level_percent": {"Ga 4p": 58, "Sr 4d": 30, "Au 5d": 4, "Ga 4s": 1, "the rest": 7}, "states_at_the_fermi_level_per_eV_per_atom_of_its_element": {"Sr 4d": 0.56, "Au 5d": 0.15, "Ga 4s": 0.018, "Ga 4p": 0.74}}, "ground_state": {"method": "r²SCAN", "program": "our DFT code", "energy_above_hull_meV_per_atom": 31, "magnetic_order": "ferromagnetic", "kind_of_order_is_decided_in_this_method": false}, "notes_on_the_results": {"notes": ["Within 1.5 eV of the Fermi level the density of states, per eV and atom and averaged over about 0.1 eV, is highest (0.66) at −0.05 eV. Within 1.5 eV of the Fermi level it is lowest (0.38) at +0.95 eV.", "The remaining notes are on the crystal's structure and ground state.", "Another structure of this formula, one from Alexandria in space group Pmm2, lies 11 meV per atom below the crystal.", "The magnetic order is undecided, since the lowest states are too close to rank with confidence. DFT often gives a metal weak moments that the real one lacks, so this one's may not be real."]}, "run_times": {"this_property": ["Our DFT code, r²SCAN single point with density of states, 4 runs (6 atoms, 324 k-points, 2,023-point k-mesh for the density of states, spin-polarised): 23 to 86 s each on 16 vCPUs, summing to 3.5 min.", "Of these, the runs added for the analysis of the shells (methods run: r²SCAN) used 37 vCPU-minutes.", "Of these, the runs added for the analysis of the Fermi level (methods run: r²SCAN) used 19 vCPU-minutes.", "A calculation may also rest on runs that weren't added for it."]}}